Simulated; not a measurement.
{"step": "Ti(Cp)* → Ti* + (Cp)*", "abbreviations": {"Cp": "cyclopentadienyl, C5H5"}, "face": "TiN(100)", "about": "Part of a network of reactions for the thermal atomic layer deposition of TiN on itself. The slab was cut from the crystal at rev-vdW-DF2's lattice (a = 4.230 Å), and is 6.4 Å thick, with its lowest 50% of atoms held and N and Ti outermost. In rev-vdW-DF2 it had the lowest surface energy of 6 endings with the film's own formula, of 6 low-index faces that aren't polar, each in its smallest cell. In rev-vdW-DF2's tests of this slab with Cl, CO and an adatom, a finer k-mesh than the energies' moved an energy of adsorption by up to 0.03 eV (1.4%), a wider cell (where the site was the same) by 0.010 eV (0.5%), and more held layers by 0.12 eV (6.2%), where the percentages are of those energies' mean size. Its low work function can bring the program's warning of density in the vacuum, but 7.5 Å more vacuum moved the energies of NH₃, NH₂ and Br by under 0.001 eV (0.1% of their binding). Vibrations are taken on a rigid slab, so by the reduced mass the stretch of a bond to one of its N, other than H's, can be a quarter or more too low.", "method": "Plane-wave PAW DFT in our DFT code. rev-vdW-DF2 made the structures and vibrations, from starts that learned potentials proposed, and r²SCAN+rVV10, optB88-vdW and RPBE are single points on those structures. optB88-vdW is close kin to rev-vdW-DF2, so their agreement shows little, and RPBE has no dispersion, so it binds large fragments too weakly. A star marks what is adsorbed. Each fragment is alone in its cell on a clean face, where a film that grows is crowded and rough. Energies are electronic, with no zero-point energy unless they say so. The slab is Ti48N48, with its lowest 48 atoms held, in a cell of 1.07 nm² by 22.5 Å, with a dipole correction. Its k-mesh is 2×2 shifted for structures and 3×3 for energies, which are extrapolated from a Gaussian smearing of 0.2 eV. Each energy had a search for lower electronic states. rev-vdW-DF2's also tested for a magnet, and the other methods have spin only where it found one. Wavenumbers are with the slab held still, so by the reduced mass the stretch of a bond to one of its atoms is too low, by up to about half where that atom is much the lighter. Reactants and products are each at their lowest found, and apart, from runs that aren't among those timed here. Atoms count as bonded within 1.22 times the sum of their covalent radii plus 0.1 Å, and hollows of different stacking aren't told apart.", "search": "The learned potential PET-MAD began 64 scans, and refined the lowest, which it also tried at 24 other places. Another learned potential climbed from 32 copies of the lowest tops. DFT tried 3 of the lowest paths, and a lower one may exist. Moves between sites and conformers are taken to be faster than the step. One calculator jumped between all these structures, which is the likely cause of any warning on its trajectory's energy.", "known_errors": ["Against 15 barriers of small molecules on Ru, Rh, Ir and NiAl, derived from measurements (three are those of functionals that match molecular beams, one of them RPBE), the mean absolute error was 0.41 eV (46% of the mean size) in rev-vdW-DF2, 0.50 (55%) in r²SCAN+rVV10, 0.35 (39%) in optB88-vdW and 0.16 (18%) in RPBE. On average rev-vdW-DF2 put the 7 from the gas 0.56 eV (77%) too low, the 5 splittings on the surface 0.29 eV (31%) too low and the 3 recombinations 0.28 eV (22%) too high. In rev-vdW-DF2, 29 differences between them of over 0.2 eV (0.87 on average) were 58% off, and 86% had the right sign. So rev-vdW-DF2 missed our pass mark (0.2 eV and 25%, with differences under 50% off and 85% right in sign). RPBE met it. Trends between faces are barely tested. No measured case had a halogen, a precursor or a large ligand, or was on Mo or a silicide.", "In all 26 whole reactions that were checked against tabulated enthalpies (of metal halides, carbonyls and RuO₄), all four methods put the way from the gaseous precursor to the film too far uphill, by a mean 1.6 to 1.9 eV a molecule (47% to 57% of the mean size). Their spread doesn't show this error, and how it's shared among the steps is unknown.", "A random 162 steps were searched again on PET-MAD alone, about three times as hard and from another seed. In rev-vdW-DF2 its top was over 0.1 eV lower (about 14% of a typical barrier) in 24, and that much higher in 11. Only 10 of the lower ones were converged saddles that lead to the products, and those were at most 0.5 eV lower.", "As a test of the program alone, VASP made r²SCAN+rVV10 single points on the same structures for 1099 steps of smaller fragments without spin. Its barriers differed from our DFT code's by a mean 0.004 eV (0.6% of their mean size), and by at most 0.03."], "outcome": "The top is a saddle that was converged on DFT's forces, with a negative curvature along its mode. DFT relaxations from its two sides gave the structures before and after it. Those could stop at 0.05 eV/Å, so either may be a shelf and no true minimum.", "top_above_the_reactants_eV": {"rev-vdW-DF2": 1.71, "r²SCAN+rVV10": 2.02, "optB88-vdW": 1.66, "RPBE": 2.38, "range": "0.72 eV, 37% of their mean size (0.36 eV without RPBE)"}, "reaction_energy_eV": {"rev-vdW-DF2": 1.67, "r²SCAN+rVV10": 2.02, "optB88-vdW": 1.63, "RPBE": 2.39, "range": "0.76 eV, 39% of their mean size (0.39 eV without RPBE)", "signs": "agree"}, "rates": {"about": "By transition-state theory, at kT/h over the highest in free energy of the top and the two sides, with no tunnelling, diffusion or count of equivalent paths. Where two fragments meet, a constant is per site, and is to be multiplied by both coverages. The adsorbate's atoms vibrate harmonically on a rigid slab, with imaginary modes and those under 50 cm⁻¹ raised to that, which understates the entropy of what is loosely bound.", "°C": [200, 300, 400], "forward": {"rev-vdW-DF2_zero_point_change_to_the_top_eV": -0.07, "rev-vdW-DF2_prefactor_over_the_top_at_300_°C_per_s": "2.2e+12", "log10_rate_constant_per_s": {"rev-vdW-DF2": [-5.1, -2.0, 0.2], "r²SCAN+rVV10": [-8.4, -4.7, -2.2], "optB88-vdW": [-4.6, -1.6, 0.5], "RPBE": [-12.3, -8.0, -4.9], "range": [7.7, 6.4, 5.4], "range_without_RPBE": [3.8, 3.1, 2.7]}}, "backward": {"rev-vdW-DF2_zero_point_change_to_the_top_eV": -0.03, "rev-vdW-DF2_prefactor_over_the_top_at_300_°C_per_s": "3.3e+12", "log10_rate_constant_per_s": {"rev-vdW-DF2": [12.4, 12.5, 12.5], "r²SCAN+rVV10": [12.8, 12.8, 12.8], "optB88-vdW": [12.5, 12.5, 12.5], "RPBE": [12.9, 12.9, 12.8], "range": [0.5, 0.4, 0.3], "range_without_RPBE": [0.4, 0.3, 0.3]}}}, "in_rev-vdW-DF2": {"apart": {"Ti(Cp)*": "Ti to 1 N and 4 Ti", "Ti*": "Ti to 2 N and 2 Ti", "(Cp)*": "C to 1 Ti"}, "along_the_path": {"before": {"eV_against_the_top_on_the_structures_mesh": -1.61, "parting_Ti1–C4_Å": 2.41, "bonded": "Ti to 2 N and 2 Ti"}, "top": {"eV_against_the_top_on_the_structures_mesh": 0.0, "parting_Ti1–C4_Å": 2.9, "bonded": "Ti to 2 N and 2 Ti; C to 1 Ti"}, "after": {"eV_against_the_top_on_the_structures_mesh": -0.04, "parting_Ti1–C4_Å": 3.64, "bonded": "Ti to 2 N and 2 Ti"}}, "at_the_top": {"bonds_to_the_slab_Å": {"Ti1–N(s)": [1.98, 2.12], "Ti1–Ti(s)": [2.44, 2.44], "C2–Ti(s)": [2.67]}, "own_bonds_Å": {"C2–C4": 1.44, "C4–C6": 1.42, "C6–C8": 1.41, "C2–C10": 1.42, "C8–C10": 1.41}, "bader_charge_e": 0.17, "bader_charges_e": {"Ti1": 0.88, "C2": -0.23, "C4": -0.23, "C6": -0.08, "C8": -0.08, "C10": -0.08}, "work_function_eV": {"clean": 3.17, "with_it": 3.47}, "d_band_centre_of_the_bonded_atoms_when_clean_eV": 0.79, "largest_move_of_a_slab_atom_Å": 0.22, "wavenumbers_cm-1": "15 44 65 123 147 175 207 212 304 586 587 629 642 705 788 816 819 843 983 1020 1049 1060 1110 1257 1338 1340 1418 1420 2928 2956 3099 3115 3124", "structure_Å": "Ti1 0.00 0.00 1.58; C2 -2.67 0.87 2.50; H3 -2.33 -0.17 2.61; C4 -1.84 2.05 2.51; H5 -0.74 2.09 2.63; C6 -2.68 3.16 2.75; H7 -2.34 4.19 2.86; C8 -4.01 2.70 2.87; H9 -4.88 3.32 3.06; C10 -4.00 1.30 2.74; H11 -4.86 0.63 2.84; Ti(s) 1.14 1.29 -0.15; Ti(s) -0.75 -1.55 -0.16; N(s) -0.99 0.66 -0.01; N(s) 1.32 -0.88 0.18; Ti(s) -3.18 0.30 -0.05"}}, "doubts": ["Some of these results are doubtful; see the notes after them."], "notes_on_the_results": {"doubts": ["On a rigid slab the saddle has no imaginary mode, so its lowest one is left out of the rates."]}, "run_times": ["a search for a fragment's poses with the learned potential PET-MAD (107 atoms): 450 s on 16 vCPUs (AMD EPYC).", "a search for a step's saddles with the learned potential PET-MAD (107 atoms): 2,397 s on 16 vCPUs (Intel Xeon).", "rev-vdW-DF2 search for a saddle and its ends in our DFT code, with the learned potential PET-MAD choosing the steps, 2 runs (107 atoms): 1,463 to 4,851 s each on 16 vCPUs (Intel Xeon).", "rev-vdW-DF2 relaxation of a slab in our DFT code (96 atoms): 72 s on 16 vCPUs (Intel Xeon).", "rev-vdW-DF2 single point on a slab in our DFT code, with a search for lower electronic states, 3 runs (96 to 107 atoms): 50 to 405 s each on 16 vCPUs (AMD EPYC, Intel Xeon).", "r²SCAN+rVV10 single point on a slab in our DFT code, with a search for lower electronic states, 2 runs (96 to 107 atoms): 131 to 197 s each on 16 vCPUs (AMD EPYC, Intel Xeon).", "optB88-vdW single point on a slab in our DFT code, with a search for lower electronic states, 2 runs (96 to 107 atoms): 60 to 105 s each on 16 vCPUs (AMD EPYC, Intel Xeon).", "RPBE single point on a slab in our DFT code, with a search for lower electronic states, 2 runs (96 to 107 atoms): 37 to 47 s each on 16 vCPUs (AMD EPYC, Intel Xeon).", "searches for saddles and their ends with a learned potential, and not DFT (107 atoms): 22 s on one shared H100.", "rev-vdW-DF2 force constants of an adsorbate by finite differences in our DFT code, 2 runs (107 atoms): 587 to 1,760 s each on 16 vCPUs (AMD EPYC, Intel Xeon)."]}